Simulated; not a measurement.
{"formula": "As2O5", "space_group": "P4_12_12", "property": "Raman spectrum", "method": {"name": "harmonic modes at Γ, from force constants, Born charges and Raman tensors by perturbation theory in r²SCAN, with Placzek's formula for a powder's areas at 532 nm and 300 K, off resonance", "program": "The DFT code, with our own scripts for the modes, their symmetries and their areas", "known_error": "In our tests on 40 insulators, half of 110 measured Raman lines were met within 1.4%, and nine in ten within 7%; the line of largest area was the one that is measured strongest in 8 of 10 crystals (whose spectra we took from memory), and no efficiency was set against a measured one."}, "notes": ["Strongest means of largest area. Widths aren't calculated, and a narrow line may stand taller.", "Only a few kinds of bond are examined in naming a mode's motion, so it may also stretch others.", "Polar modes are given at their transverse frequencies, with only the Raman area that is scattered within about 15 cm⁻¹ of those. Their longitudinal and oblique waves scatter at other frequencies, and are left out of the lines, the total and the shares.", "Stability away from Γ wasn't calculated.", "The remaining notes are on the crystal's structure and ground state.", "A measured crystal that otherwise matches it is reported with a distortion to a lower symmetry, which the calculated one lacks.", "The gap in r²SCAN is typically 20 to 30% too narrow, by our tests."], "caution": "Some of these results are doubtful; see the notes after them.", "structure": {"cell": {"a": 8.609, "c": 4.634}, "sites": [["As", "4a", 0.0978, 0.0978, 0], ["As", "4a", 0.7159, 0.7159, 0], ["O", "4a", 0.4444, 0.4444, 0], ["O", "8b", 0.0244, 0.7552, 0.6742], ["O", "8b", 0.1554, 0.264, 0.7692]], "relaxed_in": "r²SCAN", "starting_structure": "a measured one from the Crystallography Open Database"}, "values": {"lines_allowed_by_symmetry": 50, "strongest_line_cm-1": 563, "strongest_line_percent_of_area": 33, "strongest_line_efficiency_1e-9_per_cm_per_sr": 210, "total_efficiency_1e-9_per_cm_per_sr": 650, "lines": [{"frequency_cm-1": 24, "symmetry": "B1", "area_percent_of_strongest": null, "kinetic_energy_and_motion": "O 80%, As 20%"}, {"frequency_cm-1": 55, "symmetry": "B1", "area_percent_of_strongest": 11, "kinetic_energy_and_motion": "O 55%, As 45%"}, {"frequency_cm-1": 117, "symmetry": "B1", "area_percent_of_strongest": "<1", "kinetic_energy_and_motion": "As 66%, O 34%"}, {"frequency_cm-1": 139, "symmetry": "E", "area_percent_of_strongest": "<1", "kinetic_energy_and_motion": "O 52%, As 48%"}, {"frequency_cm-1": 160, "symmetry": "E", "area_percent_of_strongest": 1, "kinetic_energy_and_motion": "As 56%, O 44%"}, {"frequency_cm-1": 201, "symmetry": "E", "area_percent_of_strongest": "<1", "kinetic_energy_and_motion": "O 57%, As 43%"}, {"frequency_cm-1": 207, "symmetry": "B2", "area_percent_of_strongest": "<1", "kinetic_energy_and_motion": "O 74%, As 26%"}, {"frequency_cm-1": 208, "symmetry": "A1", "area_percent_of_strongest": "<1", "kinetic_energy_and_motion": "As 81%, O 19%"}, {"frequency_cm-1": 224, "symmetry": "E", "area_percent_of_strongest": "<1", "kinetic_energy_and_motion": "As 51%, O 49%"}, {"frequency_cm-1": 226, "symmetry": "B1", "area_percent_of_strongest": "<1", "kinetic_energy_and_motion": "As 66%, O 34%"}, {"frequency_cm-1": 237, "symmetry": "B1", "area_percent_of_strongest": 3, "kinetic_energy_and_motion": "As 50%, O 50%"}, {"frequency_cm-1": 255, "symmetry": "A1", "area_percent_of_strongest": 15, "kinetic_energy_and_motion": "O 96%"}, {"frequency_cm-1": 271, "symmetry": "E", "area_percent_of_strongest": "<1", "kinetic_energy_and_motion": "O 63%, As 37%"}, {"frequency_cm-1": 285, "symmetry": "E", "area_percent_of_strongest": "<1", "kinetic_energy_and_motion": "O 76%, As 24%"}, {"frequency_cm-1": 294, "symmetry": "B1", "area_percent_of_strongest": "<1", "kinetic_energy_and_motion": "O 62%, As 38%"}, {"frequency_cm-1": 310, "symmetry": "B2", "area_percent_of_strongest": "<1", "kinetic_energy_and_motion": "O 51%, As 49%"}, {"frequency_cm-1": 310, "symmetry": "E", "area_percent_of_strongest": "<1", "kinetic_energy_and_motion": "O 77%, As 23%"}, {"frequency_cm-1": 319, "symmetry": "B2", "area_percent_of_strongest": "<1", "kinetic_energy_and_motion": "As 53%, O 47%"}, {"frequency_cm-1": 339, "symmetry": "B1", "area_percent_of_strongest": 5, "kinetic_energy_and_motion": "O 78%, As 22%"}, {"frequency_cm-1": 352, "symmetry": "E", "area_percent_of_strongest": 2, "kinetic_energy_and_motion": "O 58%, As 42%"}, {"frequency_cm-1": 365, "symmetry": "A1", "area_percent_of_strongest": 27, "kinetic_energy_and_motion": "As 51%, O 49%"}, {"frequency_cm-1": 376, "symmetry": "A1", "area_percent_of_strongest": 22, "kinetic_energy_and_motion": "O 87%"}, {"frequency_cm-1": 376, "symmetry": "E", "area_percent_of_strongest": "<1", "kinetic_energy_and_motion": "As 58%, O 42%"}, {"frequency_cm-1": 398, "symmetry": "B2", "area_percent_of_strongest": 2, "kinetic_energy_and_motion": "O 80%, As 20%"}, {"frequency_cm-1": 421, "symmetry": "E", "area_percent_of_strongest": "<1", "kinetic_energy_and_motion": "O 87%"}, {"frequency_cm-1": 430, "symmetry": "A1", "area_percent_of_strongest": 24, "kinetic_energy_and_motion": "O 90%"}, {"frequency_cm-1": 432, "symmetry": "E", "area_percent_of_strongest": 2, "kinetic_energy_and_motion": "O 86%"}, {"frequency_cm-1": 445, "symmetry": "B1", "area_percent_of_strongest": "<1", "kinetic_energy_and_motion": "O 68%, As 32%; stretches As–O"}, {"frequency_cm-1": 447, "symmetry": "E", "area_percent_of_strongest": "<1", "kinetic_energy_and_motion": "O 86%"}, {"frequency_cm-1": 477, "symmetry": "B2", "area_percent_of_strongest": 3, "kinetic_energy_and_motion": "O 90%"}, {"frequency_cm-1": 483, "symmetry": "A1", "area_percent_of_strongest": 26, "kinetic_energy_and_motion": "O 93%"}, {"frequency_cm-1": 488, "symmetry": "B2", "area_percent_of_strongest": 1, "kinetic_energy_and_motion": "O 89%"}, {"frequency_cm-1": 520, "symmetry": "E", "area_percent_of_strongest": 2, "kinetic_energy_and_motion": "O 66%, As 34%"}, {"frequency_cm-1": 561, "symmetry": "B2", "area_percent_of_strongest": "<1", "kinetic_energy_and_motion": "O 85%, As 15%"}, {"frequency_cm-1": 562, "symmetry": "E", "area_percent_of_strongest": 2, "kinetic_energy_and_motion": "O 95%"}, {"frequency_cm-1": 563, "symmetry": "A1", "area_percent_of_strongest": 100, "kinetic_energy_and_motion": "O 84%, As 16%"}, {"frequency_cm-1": 570, "symmetry": "B1", "area_percent_of_strongest": 3, "kinetic_energy_and_motion": "O 68%, As 32%; stretches As–O"}, {"frequency_cm-1": 577, "symmetry": "E", "area_percent_of_strongest": 3, "kinetic_energy_and_motion": "O 76%, As 24%"}, {"frequency_cm-1": 700, "symmetry": "B1", "area_percent_of_strongest": 2, "kinetic_energy_and_motion": "O 95%; stretches As–O"}, {"frequency_cm-1": 752, "symmetry": "E", "area_percent_of_strongest": 1, "kinetic_energy_and_motion": "O 94%; stretches As–O"}, {"frequency_cm-1": 773, "symmetry": "A1", "area_percent_of_strongest": 4, "kinetic_energy_and_motion": "O 83%, As 17%; stretches As–O"}, {"frequency_cm-1": 795, "symmetry": "E", "area_percent_of_strongest": "<1", "kinetic_energy_and_motion": "O 88%; stretches As–O"}, {"frequency_cm-1": 817, "symmetry": "B1", "area_percent_of_strongest": 8, "kinetic_energy_and_motion": "O 89%; stretches As–O"}, {"frequency_cm-1": 841, "symmetry": "E", "area_percent_of_strongest": 6, "kinetic_energy_and_motion": "O 86%; stretches As–O"}, {"frequency_cm-1": 851, "symmetry": "B1", "area_percent_of_strongest": 2, "kinetic_energy_and_motion": "O 87%; stretches As–O"}, {"frequency_cm-1": 866, "symmetry": "B2", "area_percent_of_strongest": "<1", "kinetic_energy_and_motion": "O 97%; stretches As–O"}, {"frequency_cm-1": 894, "symmetry": "E", "area_percent_of_strongest": 3, "kinetic_energy_and_motion": "O 92%; stretches As–O"}, {"frequency_cm-1": 935, "symmetry": "A1", "area_percent_of_strongest": 12, "kinetic_energy_and_motion": "O 99%; stretches As–O"}, {"frequency_cm-1": 947, "symmetry": "E", "area_percent_of_strongest": 7, "kinetic_energy_and_motion": "O 93%; stretches As–O"}, {"frequency_cm-1": 969, "symmetry": "B2", "area_percent_of_strongest": "<1", "kinetic_energy_and_motion": "O 87%; stretches As–O"}], "optical_modes_by_where_symmetry_allows_them": {"Raman": "9A1 + 12B1 + 9B2", "infrared": "11A2", "Raman and infrared": "20E"}, "mean_electronic_permittivity": 3.37}, "ground_state": {"method": "r²SCAN", "program": "dft", "energy_above_hull_meV_per_atom": 0, "magnetic_order": "none"}, "notes_on_the_results": {"notes": ["Its lines under 50 cm⁻¹ aren't counted among the strongest, in the shares or in the efficiencies. They lie close to the laser's own line, and their areas go nearly as the inverse square of an unsure frequency. As calculated, and in percent of the strongest line above 50 cm⁻¹, the area is 11 at 24 cm⁻¹.", "In the vibration at 563 cm⁻¹, with the largest move of an atom taken as 0.1 Å, the first-order changes of length include −0.02 to +0.06 Å for As–O (1.68 to 1.85 Å long, and changing most at 1.83).", "For the three strongest lines above 50 cm⁻¹, the sites with at least 15% of the kinetic energy are: O2 (79%) and As1 (15%) in the A1 line at 563 cm⁻¹; O3 (39%), As1 (26%) and As2 (25%) in the A1 line at 365 cm⁻¹; O1 (84%) in the A1 line at 483 cm⁻¹. An element's sites are numbered in the structure's order.", "With a least direct gap of only 2.44 eV in r²SCAN, the Raman strengths are rough, and in our test a gap of 1.2 eV gave ZnO the wrong strongest line. They grow fast as a gap narrows, so any error in the gap shows in them, and a laser of 2.33 eV that is near the real gap, or above it, gives other strengths, by resonance."]}, "run_times": {"this_property": ["r²SCAN DFPT Γ-point phonons, permittivity and Born charges with their ground state (28 atoms, 54 k-points, further k-points of its own for the field's response): 1.9 min on 16 vCPUs (AMD EPYC).", "r²SCAN DFPT Raman tensors and χ⁽²⁾ with their ground state (28 atoms, 45 k-points, further k-points of its own for the field's response): 3.4 min on 16 vCPUs (AMD EPYC).", "Together these used 85 vCPU-minutes."]}}